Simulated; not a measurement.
{"formula": "Pu2Al3Ge", "space_group": "R-3m", "property": "orbital make-up of the electronic states", "method": {"name": "r²SCAN, with Löwdin's projections of the states", "program": "our DFT code", "known_error": "In our tests on 61 crystals, our DFT code and VASP agreed within 0.05 eV on a centre and 1 point on a share nine times in ten, but another choice of orbitals often changes a share by 10 to 60% of itself, and typically moves a centre by 0.1 eV, or by 0.3 for an early metal's d and 0.7 for a metal's p."}, "notes": ["Our DFT code projects the states on free atoms' orbitals, made orthogonal by Löwdin's method, and our own script averages over energy, so counts and shares are approximate.", "A shell's centre is the mean energy of the middle 80% of its filled states, over all its element's atoms, and its marks are the means around their 10% and 90% points. Its count includes its share of the bonds, so a formally empty shell has one too.", "Energies are from the Fermi level, and states are counted down to −12 eV, or −17 for Pu 6d, Al 3p, Ge 4s and Ge 4p. A shell may have gaps between its marks, so its centre is a mean and needn't be a level. Weight in a distant band can pull a mark far out, and the centre too.", "In reality the 5f states of Pu are much changed by spin–orbit coupling and by correlation, which are left out, so their figures are only a rough guide.", "Densities of states are of both spins, and are converged to about 5%, except beside narrow peaks and in dips. Those at the Fermi level are averaged over about 0.1 eV, so beside a steep edge they take in its tail.", "The rest of the states lies in shells that aren't named, such as most elements' outer s, or in no orbital, as between the atoms. Most metals' empty p shells aren't projected on, so their neighbours' counts and shares take in part of that weight.", "The d shell of Pu is wide enough to take in part of the neighbours' states, so its weight in the filled states and at the Fermi level can be too high.", "The remaining notes are on the crystal's structure and ground state.", "A partly filled 5f shell has several states in r²SCAN, and a calculation can end in one that is up to 0.1 eV per atom above the lowest, with another gap and another ranking of the magnetic orders. In our tests, r²SCAN's volumes for metals with moments on plutonium ran from 6% too small to 10% too large.", "The ground state's moments on plutonium are the spins alone, without the orbital moments that spin–orbit coupling brings. The real moments on plutonium, and their order, may be quite different, and in many such metals they vanish.", "DFT can miss strong correlation in the 5f bands of plutonium, so the real states at the Fermi level may be quite different.", "r²SCAN can give a metal moments that are too large, or that the real one lacks, and can choose the wrong order."], "caution": "The crystal's structure or ground state is in some doubt; see the notes after the results.", "values": {"filled_shells": {"Pu 6d": {"electrons_per_atom": 2.5, "centre_eV": -2.88, "lower_mark_eV": -7.4, "upper_mark_eV": -0.6}, "Pu 5f": {"electrons_per_atom": 5.5, "centre_eV": -1.06, "lower_mark_eV": -1.8, "upper_mark_eV": -0.3}, "Al 3p": {"electrons_per_atom": 1.9, "centre_eV": -3.45, "lower_mark_eV": -8.3, "upper_mark_eV": -1.0}, "Ge 4s": {"electrons_per_atom": 1.2, "centre_eV": -8.68, "lower_mark_eV": -10.5, "upper_mark_eV": -3.5}, "Ge 4p": {"electrons_per_atom": 2.7, "centre_eV": -3.3, "lower_mark_eV": -7.0, "upper_mark_eV": -0.9}}, "states_at_the_fermi_level_per_eV_per_atom": 0.77, "mean_states_per_eV_per_atom_in_ranges_from_the_fermi_level": {"−1.5 to 0 eV": 1.33, "−0.3 to 0 eV": 0.67, "0 to 0.3 eV": 1.12, "0 to 1.5 eV": 0.81}, "shares_at_the_fermi_level_percent": {"Pu 5f": 62, "Pu 6d": 19, "Al 3p": 10, "Ge 4p": 3, "the rest": 5}, "states_at_the_fermi_level_per_eV_per_atom_of_its_element": {"Pu 6d": 0.45, "Pu 5f": 1.43, "Al 3p": 0.15, "Ge 4s": 0.018, "Ge 4p": 0.14}}, "structure": {"cell": {"a": 5.489, "c": 13.632}, "sites": [["Pu", "6c", 0, 0, 0.3767], ["Al", "9d", 0.5, 0, 0.5], ["Ge", "3a", 0, 0, 0]], "relaxed_in": "r²SCAN", "starting_structure": "a calculated one from the Alexandria database"}, "ground_state": {"method": "r²SCAN", "program": "our DFT code", "energy_above_hull_meV_per_atom": 0, "magnetic_order": "antiferromagnetic"}, "notes_on_the_results": {"notes": ["Within 1.5 eV of the Fermi level the density of states, per eV and atom and averaged over about 0.1 eV, is highest (1.86) at −1.05 eV. It stays above half of that from −1.78 to −0.28 eV, which reaches beyond those 1.5 eV. Within 1.5 eV of the Fermi level it is lowest (0.50) at +0.85 eV.", "The remaining notes are on the crystal's structure and ground state.", "In its magnetic order, a distortion strains the crystal by up to 0.6% and shifts atoms by up to 0.01 Å, which is averaged out in the structure that is given."]}, "run_times": {"this_property": ["Our DFT code, r²SCAN single point with density of states (12 atoms, 245 k-points, 1,296-point k-mesh for the density of states, spin-polarised): 3.4 min on 16 vCPUs (Intel Xeon)."]}}